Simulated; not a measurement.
{"formula": "NaBa3Nd3Si6O20", "space_group": "Ama2", "property": "orbital make-up of the electronic states", "method": {"name": "r²SCAN, with Löwdin's projections of the states", "program": "our DFT code", "known_error": "In our tests on 61 crystals, our DFT code and VASP agreed within 0.05 eV on a centre and 1 point on a share nine times in ten, but another choice of orbitals often changes a share by 10 to 60% of itself, and typically moves a centre by 0.1 eV, or by 0.3 for an early metal's d and 0.7 for a metal's p."}, "notes": ["Our DFT code projects the states on free atoms' orbitals, made orthogonal by Löwdin's method, and our own script averages over energy, so counts and shares are approximate.", "A shell's centre is the mean energy of the middle 80% of its filled states, over all its element's atoms, and its marks are the means around their 10% and 90% points. Its count includes its share of the bonds, so a formally empty shell has one too.", "What a shell has below the lowest energy that is counted, as in the 2s bands of N, O and F, is left out, so its count can be short.", "Energies are from the valence-band top, and states are counted down to −12 eV, or −17 for Ba 5p. A shell may have gaps between its marks, so its centre is a mean and needn't be a level. Weight in a distant band can pull a mark far out, and the centre too.", "The shares of the highest filled and the lowest empty state are means over any states that are degenerate with them. Those within 0.3 eV can differ, since a flatter band nearby can outweigh that state.", "The empty d shell of Ba is projected on for the shares, and not for the counts.", "The d shells of Ba and Nd are wide enough to take in part of the neighbours' states, so their weight in the filled states can be too high.", "These states are calculated without spin–orbit coupling, which would split Ba 5p.", "The remaining notes are on the crystal's structure and ground state.", "Nd is calculated as trivalent, with its 4f electrons held in the core, so their moment and levels are left out. Its PAW file is pslibrary's, regenerated with an added f projector that was set by agreement with VASP.", "The gap in r²SCAN is usually too narrow, but the 4f levels that are left out, above all Pr's and Tb's, can really lie inside a wide gap, and make the real one narrower still."], "caution": "Some of these results are doubtful; see the notes after them.", "values": {"filled_shells": {"Ba 5p": {"electrons_per_atom": 5.9, "centre_eV": -10.05, "lower_mark_eV": -10.2, "upper_mark_eV": -9.1}, "Nd 5d": {"electrons_per_atom": 1.2, "centre_eV": -2.36, "lower_mark_eV": -4.4, "upper_mark_eV": -0.7}, "Si 3p": {"electrons_per_atom": 0.9, "centre_eV": -3.72, "lower_mark_eV": -6.5, "upper_mark_eV": -1.7}, "O 2p": {"electrons_per_atom": 5.1, "centre_eV": -2.02, "lower_mark_eV": -4.9, "upper_mark_eV": -0.4}}, "shares_within_0.3_eV_of_the_valence_band_top_percent": {"O 2p": 95, "Nd 5d": 1, "Ba 5d": 1, "the rest": 3}, "shares_within_0.3_eV_of_the_conduction_band_bottom_percent": {"Ba 5d": 4, "O 2p": 3, "Nd 5d": 2, "Si 3p": 1, "the rest": 88}, "shares_of_the_highest_filled_state_percent": {"O 2p": 95, "Ba 5d": 1, "Nd 5d": 1, "the rest": 3}, "shares_of_the_lowest_empty_state_percent": {"Ba 5d": 3, "Nd 5d": 2, "O 2p": 2, "Si 3p": 1, "the rest": 93}}, "structure": {"cell": {"a": 14.87, "b": 24.252, "c": 5.594}, "sites": [["Na", "4b", 0.25, 0.1119, -0.0028], ["Ba", "4b", 0.25, 0.4162, 0.0746], ["Ba", "8c", 0.1135, 0.2564, 0.0749], ["Nd", "4a", 0, 0, 0.6525], ["Nd", "8c", 0.0317, 0.3887, 0.6454], ["Si", "4b", 0.25, 0.1885, 0.5482], ["Si", "4b", 0.25, 0.3176, 0.6085], ["Si", "8c", 0.0577, 0.1527, 0.6077], ["Si", "8c", 0.1417, 0.4991, 0.5851], ["O", "4b", 0.25, 0.0156, 0.0885], ["O", "4b", 0.25, 0.1895, 0.2647], ["O", "4b", 0.25, 0.2497, 0.6779], ["O", "4b", 0.25, 0.3224, 0.322], ["O", "8c", 0.0044, 0.1751, 0.8404], ["O", "8c", 0.0305, 0.091, 0.5269], ["O", "8c", 0.0334, 0.1904, 0.3771], ["O", "8c", 0.0851, 0.0523, -0.0013], ["O", "8c", 0.1112, 0.4733, 0.8398], ["O", "8c", 0.1214, 0.4511, 0.386], ["O", "8c", 0.163, 0.3421, 0.7488], ["O", "8c", 0.1657, 0.1564, 0.6758]], "relaxed_in": "r²SCAN", "starting_structure": "a calculated one from the Materials Project"}, "ground_state": {"method": "r²SCAN", "program": "our DFT code", "energy_above_hull_meV_per_atom": 1, "magnetic_order_without_4f_moments": "none"}, "notes_on_the_results": {"notes": ["The highest energy at which Ba 5p holds most of the states is −9.85 eV, and the next band begins 1.60 eV above that.", "The rest of the states lies in shells that aren't named, such as most elements' outer s, or in no orbital, as between the atoms. At the conduction-band bottom it is so large that the named shells are a poor description. Most metals' empty p shells aren't projected on, so their neighbours' counts and shares take in part of that weight."]}, "run_times": {"this_property": ["Our DFT code, r²SCAN single point with density of states, 2 runs (66 atoms, 75 k-points, 400-point k-mesh for the density of states): 19 min each on 16 vCPUs (AMD EPYC).", "Of these, the runs added for the analysis of the shells (methods run: r²SCAN) used 5.1 vCPU-hours.", "Of these, the runs added for the analysis of the band edges (methods run: r²SCAN) used 5.0 vCPU-hours.", "A calculation may also rest on runs that weren't added for it."]}}